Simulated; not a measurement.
{"formula": "Ba3TiTa4O15", "space_group": "Pc", "property": "effective masses", "method": {"name": "r²SCAN without spin–orbit coupling or phonons, as the bare bands' conductivity masses, averaged over each edge's carriers at 300 K", "program": "The DFT code and BoltzTraP2 26.3.1", "known_error": "We have no test on bands as narrow as its holes', whose masses depend strongly on the functional, and whose real carriers often hop as small polarons, while in our tests the electrons' masses of 12 semiconductors were 8% off HSE06's."}, "notes": ["A carrier's mass is the harmonic mean over directions.", "The distance to the next band is the least at one k-point, among the states within 0.1 eV of the edge.", "Spin–orbit coupling on its heavy atoms can change the masses markedly.", "Values are capped at 50 mₑ. A heavier mass is only rough, and the interpolation's noise can make it far too light.", "Coordinates of k are in the reciprocal axes of the conventional cell.", "The remaining notes are on the crystal's structure and ground state.", "The gap in r²SCAN is typically 20 to 30% too narrow, by our tests."], "structure": {"cell": {"a": 3.979, "b": 12.619, "c": 12.558, "beta": 90.14}, "sites": [["Ba", "2a", 0, 0.0662, 0], ["Ba", "2a", 0.0001, 0.401, 0.3533], ["Ba", "2a", 0.0053, 0.2477, 0.6584], ["Ti", "2a", 0.4724, 0.1708, 0.4498], ["Ta", "2a", 0.4995, 0.325, 0.879], ["Ta", "2a", 0.5042, 0.4626, 0.5912], ["Ta", "2a", 0.5065, 0.0365, 0.7408], ["Ta", "2a", 0.4875, 0.2498, 0.1666], ["O", "2a", 0.0125, 0.0423, 0.7396], ["O", "2a", 0.0129, 0.3269, 0.8687], ["O", "2a", 0.0125, 0.4592, 0.5839], ["O", "2a", 0.011, 0.2488, 0.1624], ["O", "2a", 0.0267, 0.1737, 0.4552], ["O", "2a", 0.5125, 0.4649, 0.947], ["O", "2a", 0.5116, 0.031, 0.3809], ["O", "2a", 0.5133, 0.182, 0.8021], ["O", "2a", 0.5132, 0.3888, 0.7298], ["O", "2a", 0.5135, 0.3233, 0.5186], ["O", "2a", 0.5157, 0.1073, 0.5936], ["O", "2a", 0.5136, 0.0934, 0.1568], ["O", "2a", 0.5159, 0.2419, 0.0067], ["O", "2a", 0.5165, 0.405, 0.1728], ["O", "2a", 0.5169, 0.2513, 0.3195]], "relaxed_in": "r²SCAN", "starting_structure": "a calculated one from the Materials Project"}, "values": {"electron_mass_mₑ": 0.91, "electron_masses_by_direction_mₑ": {"along a": 0.4, "along c": 2.1, "along b": 2.8}, "electron_density_of_states_mass_mₑ": 2.7, "effective_density_of_conduction_states_at_300_K_per_cm3": 1.1e+20, "conduction_bottom_at": "near k = (0, 0.04, 0.41)", "distance_to_the_next_conduction_band_eV": 0.0, "hole_mass_mₑ": 3.3, "hole_masses_by_direction_mₑ": {"along a": 1.1, "along c": 36, "along b": "over 50"}, "hole_density_of_states_mass_mₑ": 5.7, "effective_density_of_valence_states_at_300_K_per_cm3": 3.4e+20, "valence_top_at": "zone-boundary point k = (0.5, 0.5, 0)", "distance_to_the_next_valence_band_eV": 0.0}, "ground_state": {"method": "r²SCAN", "program": "dft", "energy_above_hull_meV_per_atom": 7, "magnetic_order": "none"}, "notes_on_the_results": {"notes": ["Holes, whose edge lies at the zone-boundary point k = (0.5, 0.5, 0): 1.15 mₑ along a, 36.2 along c and 320 along b, with a harmonic mean of 3.33. Their density-of-states mass, with all bands and valleys, is 5.65 mₑ. At the edge's own wavevector, the next band lies 0.03 eV lower. Among the states within 0.1 eV of the edge, that vertical distance falls to zero."]}, "run_times": {"this_property": ["r²SCAN single point with band energies, 7 runs (46 atoms, 20 k-points): from 16 s (bands at 1 k-point) to 5.0 min (bands at 320 k-points) on 16 vCPUs (AMD EPYC), summing to 16 min.", "BoltzTraP2, band interpolation and Boltzmann transport (46 atoms, 17 bands, 498 irreducible k-points): 18 s on 4 vCPUs (AMD EPYC).", "Together these used 4.2 vCPU-hours."]}}